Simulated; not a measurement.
{"material": "amorphous Sn₅₁Zn₂₉Zr₁₁In₉ oxide", "nominal_atomic_percent": {"In": 3.38, "O": 62.48, "Sn": 19.14, "Zn": 10.88, "Zr": 4.13}, "how_its_cells_were_made": "The learned potential PET-MAD-S 1.6 cooled 6 melts of about 100 atoms (starting temperature 3300 to 3700 K) at 73 to 700 K/ps, with its pressure corrected to DFT's, to 45% of their starting temperature, and then to 300 K in a few ps. VASP, in r²SCAN+rVV10 without spin, then relaxed each glass's atoms and volume at 0 K. Springs kept the hot anions from pairing. So fast a quench leaves more disorder than a real glass has, and the composition may really crystallise or unmix.", "cell": "Number 2 of 6. One cell's values scatter about the glass's.", "atoms_in_the_cell": {"In": 4, "O": 63, "Sn": 19, "Zn": 11, "Zr": 4}, "structure": {"method": "A learned potential's quench, last relaxed in r²SCAN+rVV10 by our DFT code.", "cubic_cell_side_angstrom": 10.785, "positions_angstrom": {"In": [[5.24, 7.23, 0.33], [3.14, 3.99, 3.85], [6.08, 1.81, 4.72], [2.59, 6.84, 5.04]], "O": [[9.72, 2.21, 0.38], [10.76, 2.17, 2.73], [4.98, 8.57, 9.56], [7.32, 0.02, 5.75], [3.09, 7.81, 0.78], [9.68, 5.86, 7.81], [9.87, 8.46, 4.48], [1.87, 8.71, 4.28], [9.56, 5.11, 10.53], [0.84, 5.76, 4.77], [2.29, 9.61, 8.89], [1.85, 1.93, 8.3], [4.83, 10.65, 4.56], [1.93, 2.68, 5.09], [4.31, 9.59, 7.13], [9.1, 7.44, 1.92], [5.75, 3.32, 6.6], [9.14, 3.16, 8.67], [3.64, 5.99, 3.27], [3.49, 4.87, 5.85], [9.88, 8.72, 7.04], [10.19, 2.87, 6.25], [7.27, 6.43, 10.15], [1.12, 4.51, 7.7], [6.65, 3.72, 9.72], [3.85, 1.61, 6.52], [7.28, 4.19, 1.93], [6.15, 5.27, 4.56], [7.07, 8.12, 6.71], [1.21, 9.78, 1.01], [7.25, 5.61, 7.34], [7.93, 2.64, 4.92], [2.39, 0.26, 2.94], [8.99, 5.81, 4.85], [6.87, 1.14, 10.7], [2.15, 6.9, 9.32], [10.47, 7.89, 9.71], [7.06, 0.58, 3.14], [1.17, 7.11, 2.25], [1.86, 4.24, 2.29], [1.82, 10.76, 6.13], [1.39, 4.78, 10.68], [9.79, 4.95, 2.42], [9.94, 0.31, 5.22], [9.53, 10.47, 10.57], [7.23, 1.48, 8.0], [4.22, 2.72, 0.62], [6.68, 9.2, 0.98], [9.51, 10.31, 2.44], [9.67, 0.62, 8.15], [4.31, 2.3, 3.76], [1.51, 1.96, 0.56], [4.7, 7.45, 5.41], [6.79, 8.77, 3.99], [3.88, 3.66, 8.61], [1.83, 7.84, 6.72], [4.33, 5.39, 0.52], [4.39, 8.55, 2.88], [4.49, 10.6, 1.04], [7.48, 9.36, 9.12], [4.66, 0.81, 9.04], [4.78, 6.5, 7.94], [6.43, 6.72, 1.94]], "Sn": [[8.14, 4.9, 8.96], [8.65, 1.51, 6.51], [2.41, 8.96, 2.37], [3.04, 0.9, 4.73], [2.68, 3.37, 7.02], [0.53, 9.25, 5.75], [5.48, 5.31, 6.47], [8.18, 5.82, 1.19], [10.32, 6.67, 3.45], [2.57, 5.89, 1.33], [5.49, 6.92, 3.62], [9.44, 9.41, 8.83], [8.5, 10.1, 4.11], [5.84, 10.31, 10.2], [8.51, 1.51, 9.73], [5.58, 2.56, 8.49], [5.79, 9.29, 5.83], [3.03, 0.31, 7.88], [5.69, 10.06, 2.56]], "Zn": [[5.71, 3.8, 0.85], [0.11, 2.65, 8.13], [10.45, 4.89, 6.12], [8.65, 9.14, 1.09], [6.57, 7.62, 8.51], [1.46, 8.59, 10.33], [2.81, 3.29, 10.26], [7.89, 4.37, 3.93], [3.25, 1.31, 1.38], [8.6, 7.01, 6.36], [0.03, 2.13, 4.58]], "Zr": [[0.1, 3.67, 1.26], [3.36, 7.92, 8.09], [0.06, 0.65, 1.32], [0.41, 5.95, 9.19]]}}, "density": {"method": "The volume that VASP's r²SCAN+rVV10 gave after the learned potential's quench.", "known_error": "It was 4% from the measured density (root mean square) in 45 oxide glasses and dense films.", "g_per_cm3": 6.36}, "thermal_conductivity": {"method": "Calculated by the harmonic theory of Allen and Feldman, in r²SCAN+rVV10 without spin, by our plane-wave PAW DFT code. That relaxed the cell's atoms again at its volume, to 0.003 eV/Å, and found its force constants by perturbation theory, at 500 eV and Γ. They were interpolated to 4×4×4 wavevectors, with the long-ranged forces of the Born charges. A mode's diffusivity sums its couplings to the others by the heat flux, and we gave that sum's delta function a Gaussian's standard deviation of 1 meV, which is four spacings of the lower half of the modes. The modes have Bose–Einstein statistics, and the structure is frozen at every temperature. Anharmonicity, the long free paths of sound waves, any electrons' heat and a film's interfaces are left out.", "known_error": "It usually reads low, and it failed its check on films. For about 55 bulk oxide glasses at room temperature, it gave a median 0.8 of the measured value, and 0.65 to 1.1 for eight in ten. About a quarter of those were measured as diffusivities, which we multiplied by our own heat capacities. For 19 oxide and nitride films the median was 0.8 too, but that range was 0.5 to 1.6, and it predicted the changes between one laboratory's films no better than assuming none. In–Zn and In–Ga–Zn oxides read 0.45 to 0.75, and no oxide of Hf or Zr could be checked. Other temperatures are nearly unchecked, and the cold values can be much lower still, as Si₃N₄'s was at 100 K.", "at_300_k_w_per_m_k": 0.869, "along_x_y_and_z_at_300_k_w_per_m_k": [0.878, 0.858, 0.871], "by_temperature_w_per_m_k": {"100 K": 0.46, "150 K": 0.623, "200 K": 0.737, "250 K": 0.815, "300 K": 0.869, "400 K": 0.934, "500 K": 0.97, "600 K": 0.99}}, "dielectric_response": {"method": "Perturbation theory in r²SCAN+rVV10 by our DFT code, on a shifted 2×2×2 mesh, with the ions' part from the harmonic modes at Γ. One soft mode can dominate that part in a cell.", "known_error": "These weren't themselves checked against measurements. In 356 oxide cells both constants were a median 2% above those of a method in VASP, whose static constant erred by about 25% against measured oxides. That one was 1.6 to 1.8 times too high for five of nine films with much La or Zr, and only 0.4 to 0.6 of the four highest measured constants, those of Nb₂O₅, SrTa₂O₆, LaLuO₃ and a bismuth borate.", "electronic_dielectric_constant": 4.37, "static_dielectric_constant": 17.7, "mean_born_charges_e": {"In": 3.28, "O": -2.17, "Sn": 4.09, "Zn": 2.26, "Zr": 5.22}}, "notes_on_the_results": {"remarks": ["2 of the 6 melts showed Bragg peaks at first, and ended amorphous only when cooled again, faster."]}, "run_times": ["r²SCAN+rVV10 relaxation, perturbation theory with a field and Allen–Feldman sums in our DFT code (101 atoms): 686 s on 16 vCPUs (AMD EPYC)."]}